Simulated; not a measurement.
{"formula": "C13H22B2N2Zn", "space_group": "P-1", "property": "refractive index and optical absorption", "method": {"name": "r²SCAN+rVV10 by independent particles, moved to HSE06's gap, without excitons, local fields, phonons or spin–orbit coupling", "program": "dft", "known_error": "In our tests on 54 crystals with direct gaps over 1.2 eV, it missed the refractive index measured below the gap by 3% on average, while Abbe numbers were about a quarter too high, and absorption near the edge was often only half the measured."}, "notes": ["Local fields would lower the index and the absorption most for light polarised perpendicular to its chains.", "The remaining notes are on the crystal's structure and ground state.", "The gap in r²SCAN+rVV10 is typically 20 to 30% too narrow, by our tests."], "structure": {"cell": {"a": 5.116, "b": 10.741, "c": 12.711, "alpha": 93.07, "beta": 90.66, "gamma": 94.55}, "sites": [["N", "2i", 0.2287, 0.2599, 0.1271], ["N", "2i", 0.2366, 0.256, 0.3921], ["H", "2i", 0.051, 0.0841, 0.4198], ["H", "2i", 0.1015, 0.4632, 0.8129], ["H", "2i", 0.0644, 0.0821, 0.0881], ["H", "2i", 0.139, 0.4621, 0.6525], ["H", "2i", 0.1575, 0.4612, 0.2765], ["H", "2i", 0.0892, 0.7319, 0.3399], ["H", "2i", 0.1135, 0.9825, 0.7516], ["H", "2i", 0.0956, 0.7238, 0.1325], ["H", "2i", 0.2279, 0.6132, 0.7422], ["H", "2i", 0.2406, 0.8361, 0.6666], ["H", "2i", 0.2194, 0.8827, 0.1469], ["H", "2i", 0.2456, 0.8389, 0.8271], ["H", "2i", 0.2229, 0.8893, 0.3379], ["H", "2i", 0.2484, 0.5971, 0.4738], ["H", "2i", 0.2811, 0.5836, -0.0041], ["H", "2i", 0.3293, 0.0504, 0.5766], ["H", "2i", 0.3414, 0.0503, 0.9303], ["H", "2i", 0.3864, 0.1824, 0.7569], ["H", "2i", 0.4962, 0.9436, 0.7498], ["H", "2i", 0.416, 0.4364, 0.153], ["H", "2i", 0.4489, 0.4254, 0.3767], ["H", "2i", 0.4712, 0.6627, 0.2384], ["Zn", "2i", 0.0051, 0.2747, 0.2607], ["B", "2i", 0.0727, 0.5165, 0.7325], ["B", "2i", 0.2694, 0.9027, 0.7492], ["C", "2i", 0.2066, 0.1528, 0.4473], ["C", "2i", 0.21, 0.1541, 0.0653], ["C", "2i", 0.275, 0.7863, 0.14], ["C", "2i", 0.2717, 0.792, 0.3395], ["C", "2i", 0.3627, 0.1345, 0.5334], ["C", "2i", 0.3655, 0.1368, 0.9787], ["C", "2i", 0.4035, 0.6696, 0.4935], ["C", "2i", 0.4069, 0.3516, 0.1025], ["C", "2i", 0.4259, 0.6599, 0.9817], ["C", "2i", 0.4286, 0.3431, 0.4223], ["C", "2i", 0.4262, 0.7607, 0.2403], ["C", "2i", 0.435, 0.7757, 0.4352], ["C", "2i", 0.4431, 0.7695, 0.0458]], "relaxed_in": "r²SCAN+rVV10", "starting_structure": "a measured one from the Crystallography Open Database"}, "values": {"refractive_index_at_long_wavelengths": 1.74, "electronic_permittivity": 3.01, "refractive_index_at_589_nm": 1.77, "refractive_index_at_589_nm_by_polarisation": {"at 31° from a": 1.67, "nearly perpendicular to the ab plane": 1.79, "at 36° from b": 1.85}, "birefringence_at_long_wavelengths": 0.156, "birefringence_at_589_nm": 0.171, "abbe_number": 29, "onset_of_direct_absorption_at_1_per_μm_eV": 5.12, "onset_above_band_gap_eV": 0.08, "onset_of_direct_absorption_at_10_per_μm_eV": 5.25, "direct_absorption_at_589_nm_per_μm": 0, "efficiency_of_an_ideal_solar_cell_0.5_μm_thick_by_direct_absorption_percent": 0.0}, "ground_state": {"method": "r²SCAN+rVV10", "program": "dft", "energy_above_hull_meV_per_atom": 253, "magnetic_order": "none"}, "notes_on_the_results": {"notes": ["Every transition is moved up by 0.82 eV, which makes the least direct gap 5.11 eV, as in HSE06. The band gap in HSE06 is 5.04 eV, and without phonons nothing is absorbed between the two.", "The transition across r²SCAN+rVV10's least direct gap, at Γ, is weak: its Kane energy 2|p|²/m is 0.54 eV, as a mean over polarisations. The first transition at that point whose mean Kane energy is 1 eV or more lies 0.26 eV higher.", "Some polarisation reaches 1 per μm at 5.11 eV, and at 5.28 eV all of them do, a spread of 0.16 eV. The first polarisation lies at 34° from b and the last at 22° from a, 82° apart.", "Up to 12 eV, the mean ε₂, smoothed, has peaks of 4.4 at 6.1 eV and 2.7 at 9.9 eV.", "The onsets share the error of HSE06's gap. In our tests on crystals other than halides to which it gave 4 to 6 eV, HSE06 missed 14 measured band gaps by 0.4 eV on average, nearly always too narrow, and 28 edges of absorption by as much, either way.", "The remaining notes are on the crystal's structure and ground state.", "Its volume ends 6% smaller than in the measured structure from which it began. The calculation leaves out thermal and zero-point expansion."]}, "run_times": {"this_property": ["HSE06 single point with band energies (80 atoms, 8 k-points, bands at 4 k-points): 39 s on 32 vCPUs (AMD EPYC).", "r²SCAN+rVV10 single point with independent-particle optics, 2 runs (80 atoms, 32 k-points): 50 s (1 k-point for the optics, 116 empty bands) and 15 min (179 empty bands) on 16 vCPUs (AMD EPYC).", "Together these used 4.6 vCPU-hours."]}}